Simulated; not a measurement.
{"formula": "LiSr2CeTe4", "space_group": "P2/m", "property": "effective masses", "method": {"name": "r²SCAN+rVV10 without spin–orbit coupling or phonons, as the bare bands' conductivity masses, averaged over each edge's carriers at 300 K", "program": "The DFT code and BoltzTraP2 26.3.1", "known_error": "We have no test on magnets or on bands as narrow as its holes', whose masses depend strongly on the functional, and whose real carriers often hop as small polarons."}, "notes": ["A carrier's mass is the harmonic mean over directions.", "The distance to the next band is the least at one k-point, among the states within 0.1 eV of the edge.", "Spin–orbit coupling on its heavy atoms can change the masses markedly.", "The moments are held in their order, which a real crystal may have lost at 300 K. Another order, even of nearly the same energy, can halve or double a heavy mass.", "Values are capped at 50 mₑ. A heavier mass is only rough, and the interpolation's noise can make it far too light.", "The remaining notes are on the crystal's structure and ground state.", "r²SCAN leaves the 4f electron of trivalent Ce at the Fermi level, which can make an insulator a metal. A partly filled 4f shell has several states in r²SCAN, and a calculation can end in one that is up to 0.1 eV per atom above the lowest.", "r²SCAN+rVV10 can choose the wrong magnetic order, or give one to a crystal that really has none."], "caution": "Some of these results are doubtful; see the notes after them.", "values": {"electron_mass_mₑ": 0.67, "electron_masses_by_direction_mₑ": {"along [101]": 0.42, "along b": 0.52, "along [10−1]": 4.2}, "electron_density_of_states_mass_mₑ": 0.82, "effective_density_of_conduction_states_at_300_K_per_cm3": 1.9e+19, "distance_to_the_next_conduction_band_of_its_spin_eV": 0.19, "hole_mass_mₑ": "over 50", "hole_masses_by_direction_mₑ": {"along c": "over 50", "along b": "over 50", "normal to the bc plane": "over 50"}, "hole_density_of_states_mass_mₑ": 26, "effective_density_of_valence_states_at_300_K_per_cm3": 3.3e+21, "distance_to_the_next_valence_band_of_its_spin_eV": 0.54}, "structure": {"cell": {"a": 7.889, "b": 4.619, "c": 7.934, "beta": 109.05}, "sites": [["Li", "1a", 0, 0, 0], ["Sr", "1f", 0, 0.5, 0.5], ["Sr", "1g", 0.5, 0, 0.5], ["Ce", "1e", 0.5, 0.5, 0], ["Te", "2m", 0.25, 0, 0.7648], ["Te", "2n", 0.2448, 0.5, 0.2349]], "relaxed_in": "r²SCAN+rVV10", "starting_structure": "a calculated one from the Alexandria database"}, "ground_state": {"method": "r²SCAN+rVV10", "program": "dft", "energy_above_hull_meV_per_atom": 39, "magnetic_order": "antiferromagnetic", "kind_of_order_is_decided_in_this_method": false}, "notes_on_the_results": {"notes": ["Holes: 4400 mₑ along c, 6900 along b and 13000 normal to the bc plane, with a harmonic mean of 6700. Their density-of-states mass, with all bands and valleys, is 25.9 mₑ. At the edge's own wavevector, the next band of its spin lies 0.72 eV lower. Among the states within 0.1 eV of the edge, that vertical distance falls to about 0.54 eV.", "The gap of these bands, 0.84 eV, is well under HSE06's, 1.63, so their edges may be other states than the real ones, or have other shapes.", "The conduction band may be cerium's 4f, which r²SCAN misplaces.", "The magnetic cell is twice as large as the crystal's primitive cell. That folds the bands, so the next band can be the same one, brought from another wavevector.", "The remaining notes are on the crystal's structure and ground state.", "The magnetic order is undecided, since the lowest states are too close to rank with confidence.", "Beside the open 4f shell of trivalent Ce, the gap in r²SCAN+rVV10 usually opens at the 4f levels, and one of this size was typically a third of HSE06's in our tests."]}, "run_times": {"this_property": ["r²SCAN+rVV10 single point with band energies, 6 runs (16 atoms, 72 k-points, spin-polarised): from 72 s (bands at 40 k-points) to 12 min (bands at 320 k-points) on 16 vCPUs (Intel Xeon), summing to 34 min.", "BoltzTraP2, band interpolation and Boltzmann transport (16 atoms, 14 bands, 339 irreducible k-points): 16 s on 4 vCPUs (Intel Xeon).", "Together these used 9.0 vCPU-hours."]}}